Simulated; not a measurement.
{"formula": "Cs2TlI3", "space_group": "Immm", "property": "orbital make-up of the electronic states", "method": {"name": "r²SCAN+rVV10, with Löwdin's projections of the states", "program": "our DFT code", "known_error": "In our tests on 61 crystals, our DFT code and VASP agreed within 0.05 eV on a centre and 1 point on a share nine times in ten, but another choice of orbitals often changes a share by 10 to 60% of itself, and typically moves a centre by 0.1 eV, or by 0.3 for an early metal's d and 0.7 for a metal's p."}, "notes": ["Our DFT code projects the states on free atoms' orbitals, made orthogonal by Löwdin's method, and our own script averages over energy, so counts and shares are approximate.", "A shell's centre is the mean energy of the middle 80% of its filled states, over all its element's atoms, and its marks are the means around their 10% and 90% points. Its count includes its share of the bonds, so a formally empty shell has one too.", "Energies are from the valence-band top, and states are counted down to −17 eV. A shell may have gaps between its marks, so its centre is a mean and needn't be a level. Weight in a distant band can pull a mark far out, and the centre too.", "The shares of the highest filled and the lowest empty state are means over any states that are degenerate with them. Those within 0.3 eV can differ, since a flatter band nearby can outweigh that state.", "The rest of the states lies in shells that aren't named, such as most elements' outer s, or in no orbital, as between the atoms. Most metals' empty p shells aren't projected on, so their neighbours' counts and shares take in part of that weight.", "The empty d shell of Cs isn't projected on, so the other atoms' shares take in part of that weight.", "These states are calculated without spin–orbit coupling, which would split Cs 5p, I 5p and Tl 6p.", "The remaining notes are on the crystal's structure and ground state.", "Without spin–orbit coupling, the gap in r²SCAN+rVV10 of a halide of Tl or Pb is typically about 10% too narrow.", "With spin–orbit coupling a gap in r²SCAN+rVV10 is usually too narrow, so it needn't be nearer the real one than the gap without."], "values": {"filled_shells": {"Cs 5p": {"electrons_per_atom": 6.0, "centre_eV": -7.26, "lower_mark_eV": -7.4, "upper_mark_eV": -7.2}, "Tl 6s": {"electrons_per_atom": 2.0, "centre_eV": -3.75, "lower_mark_eV": -4.3, "upper_mark_eV": -0.2}, "Tl 6p": {"electrons_per_atom": 0.9, "centre_eV": null, "lower_mark_eV": null, "upper_mark_eV": -0.9}, "I 5p": {"electrons_per_atom": 5.6, "centre_eV": -0.86, "lower_mark_eV": -1.6, "upper_mark_eV": -0.4}}, "shares_within_0.3_eV_of_the_valence_band_top_percent": {"I 5p": 79, "Tl 6s": 18, "Tl 6p": 1, "the rest": 2}, "shares_within_0.3_eV_of_the_conduction_band_bottom_percent": {"Tl 6p": 79, "I 5p": 5, "the rest": 16}, "shares_of_the_highest_filled_state_percent": {"I 5p": 77, "Tl 6s": 21, "the rest": 2}, "shares_of_the_lowest_empty_state_percent": {"Tl 6p": 90, "the rest": 10}}, "structure": {"cell": {"a": 5.222, "b": 7.447, "c": 15.826}, "sites": [["Cs", "4i", 0, 0, 0.329], ["Tl", "2a", 0, 0, 0], ["I", "2d", 0.5, 0, 0.5], ["I", "4j", 0.5, 0, 0.1502]], "relaxed_in": "r²SCAN+rVV10", "starting_structure": "a calculated one from the Alexandria database"}, "ground_state": {"method": "r²SCAN+rVV10", "program": "our DFT code", "energy_above_hull_meV_per_atom": 51, "magnetic_order": "none"}, "notes_on_the_results": {"notes": ["Part of Tl 6p lies far down, among the s bands, which pull its lower mark down to −11.1 eV, and can pull its centre too, which comes out at −2.41 eV, so neither is given as a value.", "The highest energy at which Cs 5p holds most of the states is −7.11 eV, and the next band begins 2.75 eV above that."]}, "run_times": {"this_property": ["Our DFT code, r²SCAN+rVV10 single point with density of states (6 atoms, 5×5×5 k-mesh, 11×11×11 k-mesh for the density of states): 40 s on 16 vCPUs (Intel Xeon)."]}}